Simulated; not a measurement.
{"formula": "Rb3CaCu2F9", "space_group": "P-3m1", "property": "magnetic ground state among collinear orders", "method": {"name": "r²SCAN", "program": "dft", "known_error": "On oxides and halides that come out as metals without a U in our tests, it told rightly whether a magnet has a net moment or is an antiferromagnet in 25 of 44, and gave moments to 32 of 38 that have no magnetic order. Its competing phases and elements may have used any of our builds. Put on one zero, their energies agreed within 0.13 meV per atom in nine of ten, but about one magnetic run in fifty ended in another state."}, "notes": ["The moments are spins alone, and a site's is that within a sphere whose radius is about 0.4 of its atom's shortest bond.", "A label such as F1 counts that element's sites, in the structure's order.", "Without a U, r²SCAN can turn an insulating oxide or halide with moments into a metal.", "r²SCAN can give a metal moments that are too large, or that the real one lacks, and can choose the wrong order."], "caution": "Some of these results are doubtful; see the notes after them.", "values": {"magnetic_order": "ferromagnetic", "kind_of_order_is_decided_in_this_method": false, "net_moment_μB_per_formula_unit": 2.0, "magnetisation_T": 0.11, "site_moments_μB": {"Cu": 0.77, "F1": 0.09, "F2": 0.03}, "spin_polarisation_at_fermi_level_percent": -100, "whole_band_gap_of_the_insulating_spin_eV": 5.33, "list_of_orders": [{"order": "parallel spins", "energy_meV_per_magnetic_atom": 0}, {"order": "spins opposed in none of the Cu–Cu pairs at 4.09 Å and all at 6.08 Å", "energy_meV_per_magnetic_atom": 0.5}, {"order": "spins opposed in 1/6 of the Cu–Cu pairs at 4.09 Å and 1/3 at 6.08 Å", "energy_meV_per_magnetic_atom": 21}, {"order": "spins opposed in 1/3 of the Cu–Cu pairs at 4.09 Å and 2/3 at 6.08 Å", "energy_meV_per_magnetic_atom": 30}, {"order": "spins opposed in all of the Cu–Cu pairs at 4.09 Å and none at 6.08 Å", "energy_meV_per_magnetic_atom": 187}]}, "structure": {"cell": {"a": 5.919, "c": 7.277}, "sites": [["Rb", "1a", 0, 0, 0], ["Rb", "2d", "1/3", "2/3", 0.3279], ["Ca", "1b", 0, 0, 0.5], ["Cu", "2d", "1/3", "2/3", 0.8452], ["F", "3e", 0.5, 0, 0], ["F", "6i", 0.1746, 0.8254, 0.6808]], "relaxed_in": "r²SCAN", "starting_structure": "a calculated one from the Alexandria database"}, "ground_state": {"method": "r²SCAN", "program": "dft", "energy_above_hull_meV_per_atom": 37}, "notes_on_the_results": {"notes": ["By their coarse meshes of k-points, the list's energies can be several meV off.", "The polarisation is averaged over about 0.1 eV, and is negative since it favours the minority spin.", "The magnetic order is undecided, since the lowest states are too close to rank with confidence. One of them has opposed spins and no net moment, and the values are for another. The pairs that F bridges at over 140° are Cu–F–Cu at 4.09 Å (180°).", "This is the lowest state found from ten collinear starts. The list's distances and energies, per Cu, are from rougher runs with fewer k-points, on the structure relaxed from parallel spins. With the full k-points, and relaxed only where that promised a gain, the best other state lies 0.5 meV per Cu higher. The list leaves out further states, from +30 up.", "The Cu ions lie on a symmetry axis and, by a rough count from the net moment, may have their d level partly filled, and no run started from a Jahn–Teller distortion that alternates from ion to ion. So r²SCAN could have missed a gap that needs such a distortion, or an order of the orbitals or charges.", "It is a half-metal, with its gap in the majority spin."]}}